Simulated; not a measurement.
{"formula": "BaTiSeS2", "space_group": "C222_1", "property": "band gap", "method": {"name": "HSE06, without phonons or spin–orbit coupling, but for the values that name the coupling", "program": "dft"}, "notes": ["The change that spin–orbit coupling makes to the gap is from HSE06 made self-consistent with it."], "caution": "The crystal's structure or ground state is in some doubt; see the notes after the results.", "structure": {"cell": {"a": 6.882, "b": 12.017, "c": 5.902}, "sites": [["Ba", "4b", 0, 0.1681, 0.25], ["Ti", "4a", 0.5408, 0, 0], ["Se", "4b", 0, 0.6745, 0.25], ["S", "8c", 0.2469, 0.4243, 0.261]], "relaxed_in": "r²SCAN", "starting_structure": "a calculated one, made by putting other elements into a structure from the Materials Project or the Crystallography Open Database and relaxing it with the learned potential PET-OMat"}, "values": {"band_gap_eV": 0.48, "gap_type": "direct", "valence_top_at": "Γ", "conduction_bottom_at": "Γ", "least_direct_gap_eV": 0.48, "band_gap_with_spin_orbit_eV": 0.48, "least_direct_gap_with_spin_orbit_eV": 0.48}, "ground_state": {"method": "r²SCAN", "program": "dft", "energy_above_hull_meV_per_atom": 9, "band_gap_eV": 0.0, "magnetic_order": "none"}, "notes_on_the_results": {"notes": ["The remaining notes are on the crystal's structure and ground state.", "The ground state's bands, in r²SCAN, touch or overlap only slightly, and that functional can close a real gap."], "on_the_method": {"known_error": "In our tests on 27 semiconductors to which it gave under 1 eV, HSE06 missed the measured gap by 0.2 eV on average."}}, "run_times": {"this_property": ["HSE06 single point with band energies, 6 runs (10 atoms): from 27 s (48 k-points, bands at 4 k-points) to 43 s (36 k-points, bands at 4 k-points) on 16 vCPUs (AMD EPYC), summing to 3.3 min.", "HSE06 single point, 3 runs (10 atoms): from 42 s (36 k-points) to 63 s (64 k-points) on 16 vCPUs (AMD EPYC), summing to 2.6 min.", "r²SCAN+SOC single point with band energies (10 atoms, 120 k-points, with a search for the band edges over many further k-points): 30 s on 16 vCPUs (AMD EPYC).", "HSE06+SOC single point (10 atoms, 48 k-points): 2.4 min on 16 vCPUs (AMD EPYC).", "HSE06+SOC single point with band energies (10 atoms, 48 k-points, bands at 4 k-points): 5.1 min on 16 vCPUs (AMD EPYC).", "Together these used 3.7 vCPU-hours."]}}